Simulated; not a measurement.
{"series": "Sc(CH3NCH2)(N(CH3)2)*, on the clean faces of conductors", "what_changes": "the face", "about": "These values are gathered from the members' own records, and the series may have further members that aren't given here. A pair of members is compared in the methods that have both. The methods disagree on it if two put it in opposite orders, each by more than any stated margin, and it's otherwise too close to tell if one is within that margin. Signs are counted likewise. A percentage is null where the mean size is within the margin. Agreement between methods doesn't show that they're right.", "quantities": [{"quantity": "the energy of Sc(solid) + 4 CH4(g) + 2 NH3(g) → Sc(CH3NCH2)(N(CH3)2)* + 5.5 H2(g), in eV", "methods_and_checks": ["Plane-wave PAW DFT. rev-vdW-DF2 made the structures and vibrations, from starts that learned potentials proposed, and r²SCAN+rVV10, optB88-vdW and RPBE are single points on those structures. optB88-vdW is close kin to rev-vdW-DF2, so their agreement shows little, and RPBE has no dispersion, so it binds large fragments too weakly. A star marks what is adsorbed. Each fragment is alone in its cell on a clean face, where a film that grows is crowded and rough. Energies are electronic, with no zero-point energy unless they say so. Against 9 binding energies of H, O and small molecules on Ru, Rh and Ir, derived from measurements, the mean absolute error was 0.33 eV (29% of the mean size) in rev-vdW-DF2, 0.49 (43%) in r²SCAN+rVV10, 0.33 (29%) in optB88-vdW and 0.29 (25%) in RPBE. In rev-vdW-DF2, all of them were too strong. RPBE's error is mostly that of NH₃ and two alkanes, which it binds too weakly or not at all. In rev-vdW-DF2, 7 differences between them of over 0.2 eV (0.61 on average) were 25% off, and 100% had the right sign. So rev-vdW-DF2 missed our pass mark (0.2 eV and 25%, with differences under 50% off and 85% right in sign). Trends between faces are barely tested. No measured case had a halogen, a precursor or a large ligand, or was on Mo or a compound. In all 26 whole reactions that were checked against tabulated enthalpies (of metal halides, carbonyls and RuO₄), all four methods put the way from the gaseous precursor to the film too far uphill, by a mean 1.6 to 1.9 eV a molecule (47% to 57% of the mean size). Their spread doesn't show this error, and how it's shared among the steps is unknown."], "members": [{"member": "Al₃Sc(111)", "rev-vdW-DF2": 1.5, "r²SCAN+rVV10": 1.83, "optB88-vdW": 1.3, "RPBE": 3.69}, {"member": "ScSi(010)", "rev-vdW-DF2": 0.95, "r²SCAN+rVV10": 1.23, "optB88-vdW": 0.65, "RPBE": 3.05}], "agreement": {"margin": 0.05, "all methods but RPBE": {"on_each_member's_sign": {"agree": 2, "disagree": 0}, "on_each_pair's_order": {"agree": 1, "disagree": 0}}, "all methods": {"on_each_member's_sign": {"agree": 2, "disagree": 0}, "on_each_pair's_order": {"agree": 1, "disagree": 0}}, "r²SCAN+rVV10 against rev-vdW-DF2": {"on_each_member's_sign": {"agree": 2, "disagree": 0}, "on_each_pair's_order": {"agree": 1, "disagree": 0}, "mean_difference": 0.305, "mean_absolute_difference_as_percent_of_the_mean_size": 24.9, "mean_absolute_difference_in_changes_between_members_as_percent_of_their_mean_size": 9.1}, "optB88-vdW against rev-vdW-DF2": {"on_each_member's_sign": {"agree": 2, "disagree": 0}, "on_each_pair's_order": {"agree": 1, "disagree": 0}, "mean_difference": -0.25, "mean_absolute_difference_as_percent_of_the_mean_size": 20.4, "mean_absolute_difference_in_changes_between_members_as_percent_of_their_mean_size": 18.2}, "RPBE against rev-vdW-DF2": {"on_each_member's_sign": {"agree": 2, "disagree": 0}, "on_each_pair's_order": {"agree": 1, "disagree": 0}, "mean_difference": 2.14, "mean_absolute_difference_as_percent_of_the_mean_size": 175.1, "mean_absolute_difference_in_changes_between_members_as_percent_of_their_mean_size": 16.4}}}]}